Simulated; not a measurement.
{"material": "amorphous SiO₂/largely crystalline HfO₂ with an oxide layer of 75% Al and 25% Ac", "family": "dipole layers between amorphous silica and largely crystalline hafnia", "design": {"dopant": "Ac", "codopant": "Al", "share": 75}, "added_cations_1e14_per_cm2": {"Ac": 1.81, "Al": 5.44}, "method": "Learned potentials made this structure. NEP89 quenched the two films, and PET-MAD relaxed them, and then, with every mass set to 25 u, melted the middle of the stack at 5000 K, held it at 3200 K for 4.5 ps, cooled it to 1400 K in 9 ps and then to 100 K, and relaxed it. r²SCAN at 500 eV (PAW, Γ point, dipole correction) then relaxed it for up to 12 steps, towards 0.12 eV/Å. Atoms tagged 0 stayed where the potentials put them, and those tagged 2 moved as one body. The undoped stacks' and crystalline oxides' values were calculated beforehand in the DFT code, with the same PAW files. A threshold shift is the vacuum step of a blank, which is the same stack with a layer of HfO₂, less this stack's.", "check_against_measurements": "This method missed its check: for six elements, differences between mean shifts were 0.32 V off, where 0.25 was allowed and predicting no change gives 0.44. That supports a large change's direction, and not its size. The other quantities are unchecked. No measured shift was compared for Ac. Measured with Al alone, in other stacks: +40 mV for each 10¹⁴/cm² (Suarez-Segovia et al., IEEE Electron Device Letters), and +0.12 V for 0.56 nm of its oxide (Zheng et al., IEEE Transactions on Electron Devices, 2022).", "limits": "There is no silicon channel, gate metal or fixed charge, and the layer was put at the interface by hand. The potentials have no explicit long-range electrostatics. PET-MAD's energies favour large dipoles more than r²SCAN's do, so it probably exaggerates differences between layers. The slab's free faces can set its gap. The melt's height is fixed by an assumed volume for each oxide, which the added thickness mostly repeats.", "note": "This is one small glass. Its step scatters from glass to glass by 0.6 to 1.2 V, depending on the layer, so only the mean of many is a prediction. A state's shares are as the DFT code divides it among the atoms, and another division would give other shares.", "zero_of_the_shifts": "The blank only adds HfO₂ to HfO₂, which should shift nothing, yet its vacuum step lies 0.26 ± 0.05 V from that of the stack with no layer, for an unknown cause. So the zero of these shifts is unsure by about that much, and those from the blank were mostly more negative than the measured ones. This layer's mean shift is negative from the blank and positive from the stack with no layer, so the calculation doesn't show which way it moves a threshold.", "threshold_shift_of_all_cells_V": {"mean": -0.082, "standard_error": 0.082, "cells": 128, "mean_from_the_stack_with_no_layer": 0.183}, "r2SCAN": {"vacuum_step_hafnia_less_silica_eV": -1.037, "slab_gap_eV": 4.302, "highest_filled_state_shares": {"Si": 0.0, "O": 0.95, "Hf": 0.04, "Ac": 0.0, "Al": 0.01}, "lowest_empty_state_shares": {"Si": 0.0, "O": 0.38, "Hf": 0.62, "Ac": 0.0, "Al": 0.0}, "threshold_shift_V": -0.829, "largest_force_left_eV_per_angstrom": 0.11, "dopants": {"Ac": {"effective_coordination_number": 6.08, "oxygen_bond_angstrom": 2.556, "share_of_its_oxygens_on_Si": 0.67, "share_of_its_oxygens_on_Hf": 0.42}, "Al": {"effective_coordination_number": 4.3, "oxygen_bond_angstrom": 1.808, "share_of_its_oxygens_on_Si": 0.26, "share_of_its_oxygens_on_Hf": 0.87}}, "Si_O_Si_bridges": 42, "oxygens_on_one_Si": 13, "O_O_bonds": 0}, "structure_from_the_learned_potentials": {"cell_angstrom": [10.5, 10.5, 29.0], "elements": "Si O O O O Si O Si O O O O O O O O Si O O O O Si Si O Si Si Si Si O O O O O O O O O Si O O O Si Si O O O Si O Si Si Si Si O O Si O O O O O O O Si Si O O Si Si O Si O O O O O O O Hf O O O O O O Hf Hf Hf Hf Hf Hf Hf O O Hf Hf Hf Hf Hf Hf Hf Hf Hf Hf O O O O O Hf O O O Hf O O Hf O O O O O O O O O O O O O Hf O O Hf O O O O O Hf O O O O O O Ac Al Al Al O O O Al O Al O O Al O Ac O O O O", "tags": "00000110011001011111111110001000100000011011111001110100100101001111111022111212111212111222212111111221221221112122111222122212221122221112211211111111111111111111", "positions_angstrom": [[9.438, 1.567, 7.449], [3.667, 6.087, 7.608], [10.252, 8.343, 5.828], [7.912, 2.169, 7.602], [0.241, 3.894, 8.73], [10.026, 9.103, 12.12], [6.07, 2.483, 11.807], [0.986, 3.529, 7.357], [6.335, 0.138, 7.363], [6.305, 5.746, 11.92], [6.031, 10.466, 11.312], [3.45, 8.221, 9.132], [4.907, 9.695, 5.472], [10.048, 10.163, 10.795], [9.073, 8.654, 8.328], [9.474, 1.988, 16.269], [2.017, 5.273, 11.887], [8.055, 1.322, 10.384], [1.342, 6.161, 13.038], [5.467, 9.201, 13.746], [3.591, 9.808, 12.108], [6.121, 6.886, 10.743], [9.643, 1.129, 10.339], [1.728, 3.725, 12.275], [10.397, 5.085, 9.809], [6.342, 1.71, 7.719], [2.511, 9.424, 8.542], [1.383, 8.343, 6.032], [1.21, 9.202, 12.269], [2.467, 2.821, 7.479], [5.47, 8.047, 7.412], [5.261, 2.635, 6.902], [1.383, 5.587, 10.406], [9.355, 0.16, 6.668], [1.267, 4.969, 6.683], [10.402, 2.577, 6.593], [9.43, 6.233, 9.068], [3.481, 10.419, 5.883], [10.253, 1.352, 8.843], [2.107, 10.25, 9.878], [5.281, 6.314, 9.511], [2.72, 5.62, 6.362], [6.127, 2.625, 13.428], [9.529, 4.718, 11.1], [5.823, 1.791, 9.273], [5.26, 7.991, 11.513], [0.898, 2.386, 12.45], [7.583, 8.795, 6.083], [6.082, 9.27, 6.548], [6.489, 1.402, 10.689], [5.144, 9.445, 12.158], [8.942, 7.653, 9.603], [2.229, 6.995, 5.598], [10.222, 2.203, 11.384], [9.071, 9.065, 6.739], [2.196, 9.582, 5.313], [5.334, 4.04, 13.675], [1.453, 8.596, 7.638], [3.56, 4.339, 5.695], [7.403, 7.567, 10.103], [3.37, 10.364, 7.524], [9.636, 7.831, 11.089], [4.518, 7.212, 8.421], [3.714, 2.834, 6.382], [7.577, 7.438, 14.148], [10.018, 8.015, 13.524], [10.235, 9.198, 16.623], [4.986, 5.409, 12.887], [3.538, 9.939, 15.691], [2.173, 10.262, 11.498], [3.658, 5.419, 11.963], [3.457, 1.497, 5.452], [0.336, 9.848, 21.66], [3.84, 2.074, 21.869], [2.129, 5.828, 19.671], [9.192, 7.948, 16.273], [0.197, 1.443, 19.386], [7.339, 0.602, 23.249], [0.399, 6.114, 17.861], [7.334, 9.848, 21.662], [8.263, 4.016, 17.768], [6.186, 8.778, 19.58], [7.678, 0.897, 19.027], [5.586, 7.008, 23.68], [7.336, 4.857, 19.47], [3.838, 0.6, 23.248], [8.927, 1.111, 14.493], [5.53, 7.496, 18.247], [0.331, 3.461, 15.816], [2.087, 8.439, 22.145], [9.087, 3.192, 22.164], [9.085, 4.566, 23.634], [2.088, 1.752, 23.684], [2.196, 7.19, 18.083], [5.587, 8.438, 22.145], [0.369, 9.922, 19.551], [9.061, 2.108, 18.385], [5.488, 10.465, 15.51], [9.006, 6.013, 17.196], [3.864, 4.715, 19.607], [3.682, 4.612, 16.273], [7.336, 5.858, 23.259], [3.836, 5.859, 23.259], [3.757, 8.574, 18.077], [9.086, 7.007, 23.68], [5.585, 9.813, 23.612], [4.003, 5.931, 17.929], [2.085, 4.566, 23.633], [5.588, 3.19, 22.165], [9.788, 10.116, 17.827], [10.203, 9.983, 15.211], [1.673, 8.459, 19.741], [0.336, 5.858, 23.258], [3.356, 3.285, 18.025], [3.835, 4.598, 21.68], [0.338, 0.602, 23.248], [9.09, 9.005, 20.052], [4.956, 0.842, 17.378], [7.116, 6.327, 17.777], [0.336, 4.6, 21.678], [5.586, 4.567, 23.633], [7.337, 4.6, 21.679], [2.055, 3.342, 20.103], [0.337, 2.077, 21.869], [9.09, 9.811, 23.613], [2.086, 7.008, 23.678], [2.253, 3.534, 15.499], [3.837, 7.322, 21.863], [0.336, 7.321, 21.861], [9.087, 8.437, 22.145], [8.95, 10.077, 13.026], [9.059, 3.42, 20.045], [2.089, 3.191, 22.165], [9.088, 1.75, 23.687], [7.336, 7.321, 21.862], [7.339, 2.076, 21.87], [2.56, 6.376, 16.045], [9.718, 5.062, 15.477], [0.306, 4.836, 19.557], [5.59, 1.751, 23.687], [2.088, 9.813, 23.613], [0.571, 3.418, 17.892], [5.576, 5.944, 19.828], [3.832, 9.847, 21.66], [2.256, 0.598, 18.34], [2.117, 8.031, 14.454], [3.445, 10.212, 17.458], [7.541, 9.862, 19.846], [1.761, 2.246, 18.733], [1.217, 8.603, 16.862], [7.696, 2.585, 13.869], [4.79, 6.472, 14.123], [8.706, 8.793, 14.545], [7.586, 10.254, 15.23], [5.956, 7.69, 14.651], [5.39, 3.653, 16.558], [9.056, 5.927, 19.46], [5.062, 2.561, 17.886], [5.364, 1.462, 14.237], [9.178, 5.792, 13.07], [5.785, 8.334, 16.273], [1.942, 1.196, 12.175], [5.593, 3.318, 19.492], [0.158, 2.358, 13.936]]}, "structure_after_r2SCAN": {"cell_angstrom": [10.5, 10.5, 29.0], "elements": "Si O O O O Si O Si O O O O O O O O Si O O O O Si Si O Si Si Si Si O O O O O O O O O Si O O O Si Si O O O Si O Si Si Si Si O O Si O O O O O O O Si Si O O Si Si O Si O O O O O O O Hf O O O O O O Hf Hf Hf Hf Hf Hf Hf O O Hf Hf Hf Hf Hf Hf Hf Hf Hf Hf O O O O O Hf O O O Hf O O Hf O O O O O O O O O O O O O Hf O O Hf O O O O O Hf O O O O O O Ac Al Al Al O O O Al O Al O O Al O Ac O O O O", "tags": "00000110011001011111111110001000100000011011111001110100100101001111111022111212111212111222212111111221221221112122111222122212221122221112211211111111111111111111", "positions_angstrom": [[9.438, 1.567, 7.449], [3.667, 6.087, 7.608], [10.252, 8.343, 5.828], [7.912, 2.169, 7.602], [0.241, 3.894, 8.73], [9.987, 9.189, 12.053], [6.055, 2.609, 11.728], [0.986, 3.529, 7.357], [6.335, 0.138, 7.363], [6.325, 5.823, 11.931], [6.016, 10.56, 11.307], [3.45, 8.221, 9.132], [4.907, 9.695, 5.472], [9.847, 10.106, 10.647], [9.073, 8.654, 8.328], [9.595, 2.259, 16.09], [2.04, 5.42, 11.797], [8.054, 1.482, 10.397], [1.335, 6.282, 12.938], [5.496, 9.246, 13.706], [3.575, 9.77, 12.1], [6.144, 6.934, 10.727], [9.614, 1.138, 10.318], [1.825, 3.841, 12.073], [10.437, 5.11, 9.788], [6.342, 1.71, 7.719], [2.511, 9.424, 8.542], [1.383, 8.343, 6.032], [1.139, 9.459, 12.198], [2.467, 2.821, 7.479], [5.47, 8.047, 7.412], [5.261, 2.635, 6.902], [1.426, 5.703, 10.296], [9.355, 0.16, 6.668], [1.267, 4.969, 6.683], [10.402, 2.577, 6.593], [9.43, 6.233, 9.068], [3.481, 10.419, 5.883], [10.253, 1.352, 8.843], [2.111, 10.301, 9.844], [5.314, 6.332, 9.502], [2.72, 5.62, 6.362], [6.141, 2.706, 13.348], [9.646, 4.667, 11.095], [5.8, 1.801, 9.251], [5.292, 8.063, 11.457], [1.048, 2.492, 12.349], [7.583, 8.795, 6.083], [6.082, 9.27, 6.548], [6.484, 1.486, 10.669], [5.158, 9.501, 12.132], [8.979, 7.664, 9.607], [2.229, 6.995, 5.598], [10.335, 2.091, 11.386], [9.071, 9.065, 6.739], [2.196, 9.582, 5.313], [5.261, 4.07, 13.604], [1.453, 8.596, 7.638], [3.56, 4.339, 5.695], [7.443, 7.602, 10.114], [3.37, 10.364, 7.524], [9.7, 7.815, 11.087], [4.518, 7.212, 8.421], [3.714, 2.834, 6.382], [7.64, 7.577, 14.153], [10.049, 8.175, 13.482], [10.339, 9.524, 16.522], [4.998, 5.473, 12.867], [3.638, 10.128, 15.637], [2.232, 10.386, 11.455], [3.683, 5.612, 11.952], [3.457, 1.497, 5.452], [0.535, 10.173, 21.47], [4.039, 2.399, 21.679], [2.31, 6.095, 19.494], [9.308, 8.26, 16.208], [0.388, 1.745, 19.242], [7.538, 0.927, 23.059], [0.556, 6.382, 17.715], [7.534, 10.173, 21.472], [8.463, 4.29, 17.6], [6.371, 9.068, 19.458], [7.817, 1.216, 18.869], [5.786, 7.334, 23.49], [7.503, 5.121, 19.295], [4.037, 0.925, 23.058], [9.034, 1.31, 14.38], [5.689, 7.728, 18.184], [0.527, 3.706, 15.648], [2.286, 8.764, 21.955], [9.287, 3.517, 21.975], [9.284, 4.891, 23.444], [2.287, 2.077, 23.494], [2.36, 7.456, 17.945], [5.786, 8.764, 21.955], [0.584, 10.226, 19.366], [9.254, 2.352, 18.204], [5.596, 10.592, 15.452], [9.164, 6.269, 17.058], [4.028, 4.957, 19.404], [3.918, 4.975, 15.992], [7.535, 6.183, 23.069], [4.036, 6.184, 23.069], [3.932, 8.824, 18.019], [9.285, 7.332, 23.49], [5.785, 10.138, 23.422], [4.196, 6.173, 17.742], [2.284, 4.891, 23.444], [5.787, 3.516, 21.976], [9.902, 10.526, 17.665], [10.376, 10.228, 15.067], [1.87, 8.757, 19.638], [0.536, 6.183, 23.068], [3.523, 3.504, 17.84], [4.034, 4.924, 21.49], [0.537, 0.927, 23.058], [9.283, 9.318, 19.854], [5.113, 1.071, 17.251], [7.274, 6.58, 17.654], [0.535, 4.925, 21.488], [5.786, 4.892, 23.443], [7.536, 4.925, 21.489], [2.244, 3.63, 19.92], [0.536, 2.402, 21.679], [9.289, 10.136, 23.423], [2.285, 7.333, 23.488], [2.437, 3.917, 15.292], [4.036, 7.647, 21.673], [0.535, 7.646, 21.671], [9.286, 8.762, 21.955], [8.944, 10.196, 12.952], [9.26, 3.706, 19.862], [2.288, 3.516, 21.975], [9.287, 2.076, 23.497], [7.536, 7.646, 21.672], [7.538, 2.401, 21.68], [2.685, 6.718, 15.945], [9.908, 5.295, 15.362], [0.477, 5.105, 19.376], [5.789, 2.076, 23.497], [2.287, 10.138, 23.423], [0.768, 3.666, 17.695], [5.735, 6.213, 19.694], [4.031, 10.172, 21.47], [2.412, 0.851, 18.236], [2.072, 8.336, 14.365], [3.599, 10.443, 17.389], [7.726, 10.168, 19.667], [1.966, 2.53, 18.555], [1.303, 8.928, 16.861], [7.712, 2.726, 13.776], [4.902, 6.433, 14.222], [8.746, 8.97, 14.491], [7.71, 10.459, 15.168], [6.014, 7.776, 14.635], [5.562, 3.926, 16.387], [9.222, 6.203, 19.29], [5.217, 2.822, 17.694], [5.407, 1.508, 14.107], [9.223, 5.911, 12.999], [5.899, 8.52, 16.204], [2.172, 1.353, 12.102], [5.77, 3.602, 19.293], [0.323, 2.537, 13.831]]}, "run_times": ["melt and quench of 2 cells with the learned potential PET-MAD, 64 runs (164 atoms): 2,962 to 7,570 s each on 4 vCPUs (AMD EPYC).", "r²SCAN relaxation, 128 runs (164 atoms): 256 to 1,338 s each on 16 vCPUs (AMD EPYC, Intel Xeon).", "HSE06 single point, 4 runs (164 atoms): 573 to 1,251 s each on 16 vCPUs (AMD EPYC, Intel Xeon)."]}